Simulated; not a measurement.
{"formula": "SrZrTeO6", "space_group": "P-31c", "property": "Seebeck coefficient against doping and temperature", "of": {"carriers": "electrons"}, "method": {"name": "Boltzmann equation at a constant relaxation time, on HSE06's bands with spin–orbit coupling, as our own script fitted them to its levels and r²SCAN's", "program": "The DFT code and BoltzTraP2 26.3.1", "known_error": "In our only tests with gaps over 1 eV in r²SCAN, on three oxides and TiCoSb, whose gaps reach 2.2 eV, it fell short of all 14 measured coefficients, typically by a third. Our checks add no k-points between the lines that a note describes, so a value can occasionally be off by several times what they show, above all where many bands cross near an edge, as in a supercell."}, "notes": ["Each mass is that of one parabolic band with as many electrons and the same conductivity or Seebeck coefficient.", "While one sign of carrier conducts, the coefficient depends on how the relaxation time changes with energy, and not on its length. The second set of values has scattering in proportion to the density of states, which in doped crystals missed measurements by more, nearly always falling short, and sometimes had the wrong sign.", "Doping only moves the Fermi level in the static crystal's bands, which is crude at 10²¹ per cm³. Phonon drag and polarons are left out, and whether the crystal can be so doped or so heated isn't calculated.", "The remaining notes are on the crystal's structure and ground state.", "The gap in r²SCAN is typically 20 to 30% too narrow, by our tests."], "caution": "Some of these results are doubtful; see the notes after them.", "values": {"net_doping_per_cm3": [1e+18, 1e+19, 1e+20, 1e+21], "seebeck_coefficient_microvolt_per_K": {"300 K": [-489, -295, -136, -37], "600 K": [-604, -408, -222, -69], "900 K": [-661, -463, -270, -94]}, "seebeck_coefficient_with_scattering_by_density_of_states_microvolt_per_K": {"300 K": [-421, -227, -63, -28], "600 K": [-523, -327, -147, -47], "900 K": [-590, -393, -205, -62]}, "seebeck_coefficient_by_axis_microvolt_per_K": {"a": {"300 K": [-493, -300, -140, -37], "600 K": [-609, -412, -226, -70], "900 K": [-664, -466, -273, -95]}, "c": {"300 K": [-445, -249, -67, null], "600 K": [-514, -316, -120, null], "900 K": [-556, -358, -159, null]}}, "conductivity_over_relaxation_time_1e18_per_ohm_m_s": {"300 K": [0.036, 0.36, 3.3, 23], "600 K": [0.03, 0.3, 2.9, 22], "900 K": [0.026, 0.26, 2.5, 21]}, "conductivity_over_relaxation_time_by_axis_1e18_per_ohm_m_s": {"a": {"300 K": [0.049, 0.49, 4.6, 35], "600 K": [0.043, 0.43, 4.1, 33], "900 K": [0.038, 0.38, 3.7, 31]}, "c": {"300 K": [0.0094, 0.09, 0.58, null], "600 K": [0.0046, 0.044, 0.33, null], "900 K": [0.0025, 0.025, 0.2, null]}}, "fermi_level_above_the_conduction_band_bottom_eV": {"300 K": [-0.08, -0.02, 0.07, 0.26], "600 K": [-0.23, -0.11, 0.03, 0.25], "900 K": [-0.4, -0.22, -0.03, 0.23]}, "conductivity_mass_in_electron_masses": {"300 K": [0.79, 0.79, 0.87, 1.2], "600 K": [0.93, 0.94, 0.99, 1.3], "900 K": [1.1, 1.1, 1.1, 1.4]}, "seebeck_mass_in_electron_masses": {"300 K": [0.97, 0.98, 1.1, 1.2], "600 K": [1.2, 1.2, 1.2, 1.2], "900 K": [1.2, 1.2, 1.2, 1.1]}, "highest_power_factor_over_relaxation_time_1e10_W_per_m_K2_s": {"300 K": 6.7, "600 K": 17, "900 K": 24}, "doping_at_that_power_factor_per_cm3": {"300 K": 2e+20, "600 K": 3e+20, "900 K": 4e+20}, "seebeck_coefficient_at_that_power_factor_microvolt_per_K": {"300 K": -97, "600 K": -147, "900 K": -167}, "with_a_coefficient_of_at_least_100_microvolt_per_K": {"highest_power_factor_over_relaxation_time_1e10_W_per_m_K2_s": {"300 K": 6.7}, "doping_at_that_power_factor_per_cm3": {"300 K": 2e+20}, "seebeck_coefficient_at_that_power_factor_microvolt_per_K": {"300 K": -100}}, "gap_of_these_bands_eV": 4.81}, "structure": {"cell": {"a": 5.418, "c": 10.512}, "sites": [["Sr", "2b", 0, 0, 0], ["Zr", "2c", "1/3", "2/3", 0.25], ["Te", "2d", "2/3", "1/3", 0.25], ["O", "12i", 0.0242, 0.3891, 0.6465]], "relaxed_in": "r²SCAN", "starting_structure": "a calculated one from the Alexandria database"}, "ground_state": {"method": "r²SCAN", "program": "dft", "energy_above_hull_meV_per_atom": 21, "magnetic_order": "none"}, "notes_on_the_results": {"notes": ["The bands are r²SCAN's, corrected by a fit to HSE06's own levels at 36 k-points. Near the edges the fit misses a point that is left out of it by about 3 meV, on average.", "The bands have a gap of 4.81 eV.", "Within 0.3 eV of their bottom, the conduction bands have minima at Γ (one valley) and at A (one valley, 0.10 eV higher). Valleys with a barrier of under 15 meV between them count as one. Where two bands cross, the interpolation can make the crossing look like a valley.", "The sums count the calculated bands' states within 1.2 eV of the band edges, with BoltzTraP2's limit on the Fermi function's argument (fd._FD_XMAX) set to 60. For the second set, our script finds the mean squared velocity at each energy in bins of 0.005 meV, on up to eight randomly shifted k-meshes.", "BoltzTraP2 interpolated the bands from 109 k-points that symmetry leaves distinct, and misses further points near the edges by about 3 meV. The crystal's lattice planes lie up to 10.5 Å apart, so each k-point near a band edge was put on a line of 16 across the zone, at right angles to those planes. As a check, the sums were repeated with lines of half as many, and with a Fourier series that is smoother from one line to the next, each time with other random shifts. That changes the given tables of Seebeck coefficients and conductivities by 4% or less, with a coefficient's size taken as at least 86 μV/K and at most 500. The values along an axis are null wherever it conducts under 2% as well as the best, since the fit's errors of a few meV can exceed the bands' own dispersion along it.", "The values without an axis are for grains of all orientations side by side. It can conduct under 5% as well along c as it does at best, so the coefficient there is of little use.", "The highest power factor is sought among the dopings of 10¹⁷ to 10²¹ per cm³ that give the coefficient the carriers' own sign, and leave the Fermi level within 0.5 eV of the gap. At 300 K its coefficient is under 100 μV/K in size, so the carriers' own conduction of heat would leave a poor thermoelectric."]}, "run_times": {"this_property": ["r²SCAN+SOC single point with band energies, 3 runs (18 atoms, 48 k-points): from 11 s (bands at 6 k-points) to 27 s (bands at 47 k-points) on 16 vCPUs (AMD EPYC), summing to 59 s.", "Gaussian-process model of a hybrid's correction to the bands, 3 runs: 1 to 2 s each on 4 vCPUs (AMD EPYC), summing to 5 s.", "HSE06+SOC single point with band energies, 3 runs (18 atoms, 18 k-points, light settings): from 2.2 min (bands at 9 k-points) to 3.4 min (bands at 12 k-points) on 16 vCPUs (AMD EPYC), summing to 8.1 min.", "r²SCAN+SOC single point with band energies (18 atoms, 48 k-points, bands at 80 k-points): 27 s on 16 vCPUs (Intel Xeon).", "BoltzTraP2, band interpolation and Boltzmann transport, 3 runs (18 atoms, 18 bands): from 15 s (57 irreducible k-points) to 16 s (109 irreducible k-points) on 4 vCPUs (AMD EPYC), summing to 47 s.", "BoltzTraP2, band interpolation and search for valleys (18 atoms, 18 bands, 35 irreducible k-points): 2 s on 4 vCPUs (AMD EPYC).", "Together these used 2.6 vCPU-hours."]}}